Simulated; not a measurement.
{"formula": "Al4TiO8", "space_group": "C2/m", "property": "point defect", "of": {"defect": "interstitial Ti"}, "method": {"name": "HSE06 supercell at one k-point, with the atoms held where r²SCAN left them after a search in PBEsol, and corrected for its size", "program": "VASP 6.6.1, with our DFT code for the band gap and the permittivities, and pydefect 0.10.1 for the correction", "known_error": "This sort of defect wasn't checked systematically, but donors' levels deeper than 0.1 eV were 0.3 eV from measured ones on average, and anion vacancies' 0.5 eV."}, "notes": ["Charges from +4 to 0 were calculated, in a supercell of 104 atoms whose images lie 11.0 Å apart. There, at one mean-value k-point, away from Γ, VASP relaxed 16 defect structures with PBEsol, and then, with r²SCAN, the best at each charge that the defect held. A relaxation stops, often at its first step in the second functional, once it is predicted to gain under 4 meV more in the first or 8 meV in the second, and that gain is counted. One that runs out of steps may have up to 50 meV left. The size correction (after Kumagai and Oba) uses a static permittivity of 8 to 43 by axis.", "Only its likeliest places were calculated, so a lower one may have been missed.", "The remaining notes are on the crystal's structure and ground state.", "The gap in r²SCAN is typically 20 to 30% too narrow, by our tests."], "caution": "Some of these results are doubtful; see the notes after them.", "structure": {"cell": {"a": 11.724, "b": 2.935, "c": 9.248, "beta": 123.82}, "sites": [["Al", "4i", 0.238, 0, 0.6323], ["Al", "4i", 0.4631, 0, 0.2892], ["Ti", "2a", 0, 0, 0], ["O", "4i", 0.1047, 0, 0.6846], ["O", "4i", 0.1702, 0, 0.2259], ["O", "4i", 0.3564, 0, 0.5435], ["O", "4i", 0.439, 0, 0.0834]], "relaxed_in": "r²SCAN", "starting_structure": "a calculated one, made by putting other elements into a structure from the Materials Project or the Crystallography Open Database and relaxing it with the learned potential PET-OMat"}, "values": {"stable_charges": null, "transition_levels": null}, "ground_state": {"method": "r²SCAN", "program": "our DFT code", "energy_above_hull_meV_per_atom": 21, "magnetic_order": "none"}, "notes_on_the_results": {"notes": ["VASP then ran HSE06 on six of the defect's structures and on the perfect cell, with the atoms held. Those are the states that were stable in r²SCAN or might become so, with any other spin that lay lowest in PBEsol but that neither of the two could hold, and the hybrid hasn't tested any other charge. The valence-band top is the perfect cell's highest level, moved by r²SCAN's step from its k-point to the true top, and the gap of 4.2 eV is HSE06's by our DFT code.", "Its levels in HSE06 aren't settled, since not every run finished soundly.", "Counting from the valence-band top, the study from r²SCAN's energies, in the same gap, has (+4/+3) at 2.16 eV; (+3/+2) at 3.67 eV; (+2/+1) at 3.91 eV; (+1/0) not settled.", "These further numbers aren't settled. By HSE06's own states, at +4, +3, +2, +1 and 0, (+4/+3) lies 1.73 eV above the valence-band top, (+3/+2) lies 0.83 eV below the conduction-band bottom and (+2/0) lies 0.55 eV below the conduction-band bottom. The energy of so spread an electron depends on the cell. At its one k-point, the perfect crystal's lowest empty level lies 0.00 eV above the conduction-band bottom, and the electron gains up to 0.12 eV by exchange with itself."]}, "run_times": {"this_property": ["Our DFT code, r²SCAN single point (13 atoms, 80 k-points): 6 s on 4 vCPUs (Intel Xeon 6975P-C).", "Our DFT code, HSE06 single point with band energies (13 atoms, 108 k-points, bands at 3 k-points): 63 s on 16 vCPUs (AMD EPYC).", "Our DFT code, r²SCAN single point with band energies (13 atoms, 144 k-points, bands at 4 k-points): 9 s on 4 vCPUs (AMD EPYC).", "Our DFT code, r²SCAN DFPT Γ-point phonons, permittivity and Born charges with their ground state (13 atoms, 108 k-points, further k-points of its own for the field's response): 40 s on 4 vCPUs (Intel Xeon 6975P-C).", "pydefect, finite-size charge corrections, 21 runs: 2 to 5 s each on 4 vCPUs, summing to 59 s.", "Its runs, timed or not, include those on the perfect crystal, and the semilocal search for the defect's structures."]}}